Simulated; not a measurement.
{"series": "Ions by the loss of X from SnCl3X, in the gas", "what_changes": "the ligand X", "about": "These values are gathered from the members' own records, and the series may have further members that aren't given here. A pair of members is compared in the methods that have both. The methods disagree on it if two put it in opposite orders, each by more than any stated margin, and it's otherwise too close to tell if one is within that margin. Signs are counted likewise. A percentage is null where the mean size is within the margin. Agreement between methods doesn't show that they're right.", "quantities": [{"quantity": "the threshold at 0 K of dissociative attachment, with the electron on what is lost, in eV", "methods_and_checks": ["A threshold is the least energy that an electron has to bring for the parts at rest, with no barrier or resonance calculated, and a negative one means that the step gives out energy. Single points in PySCF, in a triple-zeta basis with diffuse functions (quadruple zeta for CCSD(T)), on ωB97X-D3(BJ) structures, with a shared spin–orbit shift and, unless the value is vertical, zero-point energy. A member may never have been made. Each ion has the lowest form that any start reached. Other isomers weren't searched for, and may lie lower. Thresholds of attachment aren't checked against measurements."], "members": [{"member": "e⁻ + SnCpCl3 → SnCl3 + Cp⁻ (X = Cp)", "ωB97M-V": 0.41, "PBE0-D3(BJ)": 0.4, "r²SCAN-D4": 0.29, "B2GP-PLYP-D3(BJ)": 0.49}, {"member": "e⁻ + Sn(allyl)Cl3 → SnCl3 + allyl⁻ (X = allyl, allyl)", "ωB97M-V": 1.75, "PBE0-D3(BJ)": 1.7, "r²SCAN-D4": 1.55, "B2GP-PLYP-D3(BJ)": 1.81, "CCSD(T)": 1.87}, {"member": "e⁻ + SnHCl3 → SnCl3 + H⁻ (X = H)", "ωB97M-V": 2.18, "PBE0-D3(BJ)": 2.21, "r²SCAN-D4": 2.1, "B2GP-PLYP-D3(BJ)": 2.33, "CCSD(T)": 2.27}, {"member": "e⁻ + SnMeCl3 → SnCl3 + CH3⁻ (X = Me)", "ωB97M-V": 2.86, "PBE0-D3(BJ)": 2.87, "r²SCAN-D4": 2.73, "B2GP-PLYP-D3(BJ)": 2.9, "CCSD(T)": 2.91}, {"member": "e⁻ + SnEtCl3 → SnCl3 + C2H5⁻ (X = Et)", "ωB97M-V": 3.02, "PBE0-D3(BJ)": 3.04, "r²SCAN-D4": 2.89, "B2GP-PLYP-D3(BJ)": 3.1, "CCSD(T)": 3.08}, {"member": "e⁻ + Sn(nBu)Cl3 → SnCl3 + nBu⁻ (X = nBu, butyl)", "ωB97M-V": 2.89, "PBE0-D3(BJ)": 2.9, "r²SCAN-D4": 2.72, "B2GP-PLYP-D3(BJ)": 2.97}, {"member": "e⁻ + Sn(CH2tBu)Cl3 → SnCl3 + CH2tBu⁻ (X = CH2tBu, neopentyl)", "ωB97M-V": 2.79, "PBE0-D3(BJ)": 2.81, "r²SCAN-D4": 2.61, "B2GP-PLYP-D3(BJ)": 2.87}, {"member": "e⁻ + Sn(CH2SiMe3)Cl3 → SnCl3 + CH2SiMe3⁻ (X = CH2SiMe3, trimethylsilylmethyl)", "ωB97M-V": 2.16, "PBE0-D3(BJ)": 2.2, "r²SCAN-D4": 2.01, "B2GP-PLYP-D3(BJ)": 2.25}, {"member": "e⁻ + Sn(CH2Ph)Cl3 → SnCl3 + CH2Ph⁻ (X = CH2Ph, benzyl)", "ωB97M-V": 1.55, "PBE0-D3(BJ)": 1.48, "r²SCAN-D4": 1.3, "B2GP-PLYP-D3(BJ)": 1.62}, {"member": "e⁻ + SnPhCl3 → SnCl3 + Ph⁻ (X = Ph)", "ωB97M-V": 2.17, "PBE0-D3(BJ)": 2.23, "r²SCAN-D4": 2.09, "B2GP-PLYP-D3(BJ)": 2.31}, {"member": "e⁻ + Sn(SiMe3)Cl3 → SnCl3 + SiMe3⁻ (X = SiMe3, trimethylsilyl)", "ωB97M-V": 2.26, "PBE0-D3(BJ)": 2.33, "r²SCAN-D4": 2.2, "B2GP-PLYP-D3(BJ)": 2.42}, {"member": "e⁻ + Sn(SiCl3)Cl3 → SnCl3 + SiCl3⁻ (X = SiCl3, trichlorosilyl)", "ωB97M-V": -0.39, "PBE0-D3(BJ)": -0.28, "r²SCAN-D4": -0.35, "B2GP-PLYP-D3(BJ)": -0.19}, {"member": "e⁻ + Sn(GeH3)Cl3 → SnCl3 + GeH3⁻ (X = GeH3, germyl)", "ωB97M-V": 0.99, "PBE0-D3(BJ)": 1.03, "r²SCAN-D4": 0.89, "B2GP-PLYP-D3(BJ)": 1.21, "CCSD(T)": 1.1}, {"member": "e⁻ + SnFCl3 → SnCl3 + F⁻ (X = F)", "ωB97M-V": 1.26, "PBE0-D3(BJ)": 1.2, "r²SCAN-D4": 1.24, "B2GP-PLYP-D3(BJ)": 1.18, "CCSD(T)": 1.36}, {"member": "e⁻ + SnCl4 → SnCl3 + Cl⁻ (X = Cl)", "ωB97M-V": -0.03, "PBE0-D3(BJ)": -0.04, "r²SCAN-D4": -0.11, "B2GP-PLYP-D3(BJ)": -0.02, "CCSD(T)": 0.07}, {"member": "e⁻ + SnCl3Br → SnCl3 + Br⁻ (X = Br)", "ωB97M-V": -0.28, "PBE0-D3(BJ)": -0.28, "r²SCAN-D4": -0.36, "B2GP-PLYP-D3(BJ)": -0.23, "CCSD(T)": -0.21}, {"member": "e⁻ + SnCl3I → SnCl3 + I⁻ (X = I)", "ωB97M-V": -0.59, "PBE0-D3(BJ)": -0.56, "r²SCAN-D4": -0.67, "B2GP-PLYP-D3(BJ)": -0.46, "CCSD(T)": -0.51}, {"member": "e⁻ + SnCl3(NCO) → SnCl3 + NCO⁻ (X = NCO, isocyanato)", "ωB97M-V": -0.01, "PBE0-D3(BJ)": -0.01, "r²SCAN-D4": -0.06, "B2GP-PLYP-D3(BJ)": 0.0, "CCSD(T)": 0.02}, {"member": "e⁻ + SnCl3(NH2) → SnCl3 + NH2⁻ (X = NH2, amido)", "ωB97M-V": 2.36, "PBE0-D3(BJ)": 2.34, "r²SCAN-D4": 2.23, "B2GP-PLYP-D3(BJ)": 2.34, "CCSD(T)": 2.38}, {"member": "e⁻ + SnCl3(NHMe) → SnCl3 + NHMe⁻ (X = NHMe, methylamido)", "ωB97M-V": 2.34, "PBE0-D3(BJ)": 2.3, "r²SCAN-D4": 2.19, "B2GP-PLYP-D3(BJ)": 2.38, "CCSD(T)": 2.42}, {"member": "e⁻ + SnCl3(NHtBu) → SnCl3 + NHtBu⁻ (X = NHtBu, tert-butylamido)", "ωB97M-V": 2.16, "PBE0-D3(BJ)": 2.12, "r²SCAN-D4": 1.95, "B2GP-PLYP-D3(BJ)": 2.19}, {"member": "e⁻ + SnCl3(NMe2) → SnCl3 + NMe2⁻ (X = NMe2, dimethylamido)", "ωB97M-V": 2.01, "PBE0-D3(BJ)": 1.93, "r²SCAN-D4": 1.77, "B2GP-PLYP-D3(BJ)": 2.07, "CCSD(T)": 2.13}, {"member": "e⁻ + SnCl3(NEtMe) → SnCl3 + NEtMe⁻ (X = NEtMe, ethylmethylamido)", "ωB97M-V": 1.93, "PBE0-D3(BJ)": 1.84, "r²SCAN-D4": 1.68, "B2GP-PLYP-D3(BJ)": 1.98}, {"member": "e⁻ + SnCl3(NEt2) → SnCl3 + NEt2⁻ (X = NEt2, diethylamido)", "ωB97M-V": 1.87, "PBE0-D3(BJ)": 1.79, "r²SCAN-D4": 1.61, "B2GP-PLYP-D3(BJ)": 1.93}, {"member": "e⁻ + SnCl3(NiPr2) → SnCl3 + NiPr2⁻ (X = NiPr2, diisopropylamido)", "ωB97M-V": 1.81, "PBE0-D3(BJ)": 1.74, "r²SCAN-D4": 1.54, "B2GP-PLYP-D3(BJ)": 1.87}, {"member": "e⁻ + SnCl3(NC4H8) → SnCl3 + NC4H8⁻ (X = NC4H8, pyrrolidino)", "ωB97M-V": 1.97, "PBE0-D3(BJ)": 1.89, "r²SCAN-D4": 1.7, "B2GP-PLYP-D3(BJ)": 2.02}, {"member": "e⁻ + SnCl3(NSi2H6) → SnCl3 + NSi2H6⁻ (X = NSi2H6, disilylamido)", "ωB97M-V": 0.34, "PBE0-D3(BJ)": 0.31, "r²SCAN-D4": 0.13, "B2GP-PLYP-D3(BJ)": 0.51, "CCSD(T)": 0.46}, {"member": "e⁻ + SnCl3(OH) → SnCl3 + OH⁻ (X = OH, hydroxo)", "ωB97M-V": 1.89, "PBE0-D3(BJ)": 1.86, "r²SCAN-D4": 1.82, "B2GP-PLYP-D3(BJ)": 1.83, "CCSD(T)": 1.94}, {"member": "e⁻ + SnCl3(OMe) → SnCl3 + OCH3⁻ (X = OMe, methoxo)", "ωB97M-V": 1.55, "PBE0-D3(BJ)": 1.44, "r²SCAN-D4": 1.39, "B2GP-PLYP-D3(BJ)": 1.57, "CCSD(T)": 1.68}, {"member": "e⁻ + SnCl3(OEt) → SnCl3 + OEt⁻ (X = OEt, ethoxo)", "ωB97M-V": 1.48, "PBE0-D3(BJ)": 1.38, "r²SCAN-D4": 1.3, "B2GP-PLYP-D3(BJ)": 1.5, "CCSD(T)": 1.59}, {"member": "e⁻ + SnCl3(OiPr) → SnCl3 + OiPr⁻ (X = OiPr, isopropoxo)", "ωB97M-V": 1.42, "PBE0-D3(BJ)": 1.33, "r²SCAN-D4": 1.25, "B2GP-PLYP-D3(BJ)": 1.45}, {"member": "e⁻ + SnCl3(OtBu) → SnCl3 + OtBu⁻ (X = OtBu, tert-butoxo)", "ωB97M-V": 1.41, "PBE0-D3(BJ)": 1.33, "r²SCAN-D4": 1.23, "B2GP-PLYP-D3(BJ)": 1.45}, {"member": "e⁻ + SnCl3(OCH2CF3) → SnCl3 + OCH2CF3⁻ (X = OCH2CF3, 2,2,2-trifluoroethoxo)", "ωB97M-V": 0.69, "PBE0-D3(BJ)": 0.59, "r²SCAN-D4": 0.53, "B2GP-PLYP-D3(BJ)": 0.7}, {"member": "e⁻ + SnCl3(OPh) → SnCl3 + OPh⁻ (X = OPh, phenoxo)", "ωB97M-V": 0.13, "PBE0-D3(BJ)": 0.01, "r²SCAN-D4": -0.06, "B2GP-PLYP-D3(BJ)": 0.16}, {"member": "e⁻ + SnCl3(OSiH3) → SnCl3 + SiH3O⁻ (X = OSiH3, siloxo)", "ωB97M-V": 0.6, "PBE0-D3(BJ)": 0.54, "r²SCAN-D4": 0.45, "B2GP-PLYP-D3(BJ)": 0.67, "CCSD(T)": 0.72}, {"member": "e⁻ + SnCl3(OSiMe3) → SnCl3 + OSiMe3⁻ (X = OSiMe3, trimethylsiloxo)", "ωB97M-V": 0.98, "PBE0-D3(BJ)": 0.96, "r²SCAN-D4": 0.85, "B2GP-PLYP-D3(BJ)": 1.03}, {"member": "e⁻ + SnCl3(SMe) → SnCl3 + SMe⁻ (X = SMe, methanethiolato)", "ωB97M-V": 0.94, "PBE0-D3(BJ)": 0.97, "r²SCAN-D4": 0.87, "B2GP-PLYP-D3(BJ)": 1.02, "CCSD(T)": 1.01}, {"member": "e⁻ + SnCl3(StBu) → SnCl3 + StBu⁻ (X = StBu, tert-butanethiolato)", "ωB97M-V": 0.81, "PBE0-D3(BJ)": 0.86, "r²SCAN-D4": 0.72, "B2GP-PLYP-D3(BJ)": 0.91}, {"member": "e⁻ + SnCl3(O2CH) → SnCl3 + O2CH⁻ (X = O2CH, formato)", "ωB97M-V": 0.16, "PBE0-D3(BJ)": 0.04, "r²SCAN-D4": 0.07, "B2GP-PLYP-D3(BJ)": 0.12, "CCSD(T)": 0.26}, {"member": "e⁻ + SnCl3(OAc) → SnCl3 + OAc⁻ (X = OAc, acetato)", "ωB97M-V": 0.45, "PBE0-D3(BJ)": 0.35, "r²SCAN-D4": 0.38, "B2GP-PLYP-D3(BJ)": 0.42}, {"member": "e⁻ + SnCl3(acac) → SnCl3 + acac⁻ (X = acac, acetylacetonato)", "ωB97M-V": 0.38, "PBE0-D3(BJ)": 0.27, "r²SCAN-D4": 0.28, "B2GP-PLYP-D3(BJ)": 0.41}, {"member": "e⁻ + SnCl3(hfac) → SnCl3 + hfac⁻ (X = hfac, hexafluoroacetylacetonato)", "ωB97M-V": -0.97, "PBE0-D3(BJ)": -1.07, "r²SCAN-D4": -1.08, "B2GP-PLYP-D3(BJ)": -0.96}, {"member": "e⁻ + SnCl3(dmae) → SnCl3 + dmae⁻ (X = dmae, 2-dimethylaminoethoxo)", "ωB97M-V": 1.99, "PBE0-D3(BJ)": 1.86, "r²SCAN-D4": 1.79, "B2GP-PLYP-D3(BJ)": 2.07}], "agreement": {"margin": 0.05, "all methods": {"on_each_member's_sign": {"agree": 39, "disagree": 2, "too_close_to_tell": 2}, "on_each_pair's_order": {"agree": 849, "disagree": 7, "too_close_to_tell": 47}}, "PBE0-D3(BJ) against ωB97M-V": {"on_each_member's_sign": {"agree": 39, "disagree": 0, "too_close_to_tell": 4}, "on_each_pair's_order": {"agree": 863, "disagree": 0, "too_close_to_tell": 40}, "mean_difference": -0.0344, "mean_absolute_difference_as_percent_of_the_mean_size": 4.2, "mean_absolute_difference_in_changes_between_members_as_percent_of_their_mean_size": 6.0}, "r²SCAN-D4 against ωB97M-V": {"on_each_member's_sign": {"agree": 40, "disagree": 1, "too_close_to_tell": 2}, "on_each_pair's_order": {"agree": 865, "disagree": 1, "too_close_to_tell": 37}, "mean_difference": -0.14, "mean_absolute_difference_as_percent_of_the_mean_size": 10.1, "mean_absolute_difference_in_changes_between_members_as_percent_of_their_mean_size": 6.9}, "B2GP-PLYP-D3(BJ) against ωB97M-V": {"on_each_member's_sign": {"agree": 41, "disagree": 0, "too_close_to_tell": 2}, "on_each_pair's_order": {"agree": 862, "disagree": 2, "too_close_to_tell": 39}, "mean_difference": 0.0584, "mean_absolute_difference_as_percent_of_the_mean_size": 4.9, "mean_absolute_difference_in_changes_between_members_as_percent_of_their_mean_size": 5.9}, "CCSD(T) against ωB97M-V": {"on_each_member's_sign": {"agree": 18, "disagree": 0, "too_close_to_tell": 2}, "on_each_pair's_order": {"agree": 187, "disagree": 0, "too_close_to_tell": 3}, "mean_difference": 0.0865, "mean_absolute_difference_as_percent_of_the_mean_size": 6.5, "mean_absolute_difference_in_changes_between_members_as_percent_of_their_mean_size": 2.9}}}, {"quantity": "the threshold at 0 K of dissociative ionisation, in eV", "methods_and_checks": ["A threshold is the least energy that an electron has to bring for the parts at rest, with no barrier or resonance calculated, and a negative one means that the step gives out energy. Single points in PySCF, in a triple-zeta basis with diffuse functions (quadruple zeta for CCSD(T)), on ωB97X-D3(BJ) structures, with a shared spin–orbit shift and, unless the value is vertical, zero-point energy. A member may never have been made. Each ion has the lowest form that any start reached. Other isomers weren't searched for, and may lie lower. The check that follows covers only the members that are marked as within it. On 16 measured thresholds of dissociative ionisation (of halomethanes, three hydrides and three carbonyls), ωB97M-V is off by a mean of 0.25 eV (2.1%), which passes the limit of 3% that was set beforehand, as do its trends."], "members": [{"member": "e⁻ + SnCpCl3 → SnCl3⁺ + Cp + 2 e⁻ (X = Cp)", "ωB97M-V": 10.87, "PBE0-D3(BJ)": 10.83, "r²SCAN-D4": 10.76, "B2GP-PLYP-D3(BJ)": 11.01}, {"member": "e⁻ + Sn(allyl)Cl3 → SnCl3⁺ + allyl + 2 e⁻ (X = allyl, allyl)", "ωB97M-V": 10.91, "PBE0-D3(BJ)": 10.8, "r²SCAN-D4": 10.67, "B2GP-PLYP-D3(BJ)": 10.96, "CCSD(T)": 10.98}, {"member": "e⁻ + SnHCl3 → SnCl3⁺ + H + 2 e⁻ (X = H)", "ωB97M-V": 11.61, "PBE0-D3(BJ)": 11.49, "r²SCAN-D4": 11.56, "B2GP-PLYP-D3(BJ)": 11.52, "CCSD(T)": 11.64}, {"member": "e⁻ + SnMeCl3 → SnCl3⁺ + CH3 + 2 e⁻ (X = Me)", "ωB97M-V": 11.59, "PBE0-D3(BJ)": 11.5, "r²SCAN-D4": 11.38, "B2GP-PLYP-D3(BJ)": 11.53, "CCSD(T)": 11.6}, {"member": "e⁻ + SnEtCl3 → SnCl3⁺ + C2H5 + 2 e⁻ (X = Et)", "ωB97M-V": 11.45, "PBE0-D3(BJ)": 11.35, "r²SCAN-D4": 11.23, "B2GP-PLYP-D3(BJ)": 11.44, "CCSD(T)": 11.5}, {"member": "e⁻ + Sn(nBu)Cl3 → SnCl3⁺ + nBu + 2 e⁻ (X = nBu, butyl)", "ωB97M-V": 11.54, "PBE0-D3(BJ)": 11.43, "r²SCAN-D4": 11.31, "B2GP-PLYP-D3(BJ)": 11.54}, {"member": "e⁻ + Sn(CH2tBu)Cl3 → SnCl3⁺ + CH2tBu + 2 e⁻ (X = CH2tBu, neopentyl)", "ωB97M-V": 11.58, "PBE0-D3(BJ)": 11.47, "r²SCAN-D4": 11.35, "B2GP-PLYP-D3(BJ)": 11.58}, {"member": "e⁻ + Sn(CH2SiMe3)Cl3 → SnCl3⁺ + CH2SiMe3 + 2 e⁻ (X = CH2SiMe3, trimethylsilylmethyl)", "ωB97M-V": 11.7, "PBE0-D3(BJ)": 11.62, "r²SCAN-D4": 11.48, "B2GP-PLYP-D3(BJ)": 11.72}, {"member": "e⁻ + Sn(CH2Ph)Cl3 → SnCl3⁺ + CH2Ph + 2 e⁻ (X = CH2Ph, benzyl)", "note": "In the reference determinant of B2GP-PLYP-D3(BJ), CH2Ph is a mixture of spins (⟨S²⟩ is 0.95, against 0.75 for a pure doublet), which makes B2GP-PLYP-D3(BJ) less sure.", "ωB97M-V": 11.09, "PBE0-D3(BJ)": 11.0, "r²SCAN-D4": 10.87, "B2GP-PLYP-D3(BJ)": 11.27}, {"member": "e⁻ + SnPhCl3 → SnCl3⁺ + Ph + 2 e⁻ (X = Ph)", "ωB97M-V": 11.96, "PBE0-D3(BJ)": 11.85, "r²SCAN-D4": 11.72, "B2GP-PLYP-D3(BJ)": 12.05}, {"member": "e⁻ + Sn(SiMe3)Cl3 → SnCl3⁺ + SiMe3 + 2 e⁻ (X = SiMe3, trimethylsilyl)", "ωB97M-V": 11.86, "PBE0-D3(BJ)": 11.75, "r²SCAN-D4": 11.67, "B2GP-PLYP-D3(BJ)": 11.87}, {"member": "e⁻ + Sn(SiCl3)Cl3 → SnCl3⁺ + SiCl3 + 2 e⁻ (X = SiCl3, trichlorosilyl)", "ωB97M-V": 11.3, "PBE0-D3(BJ)": 11.21, "r²SCAN-D4": 11.12, "B2GP-PLYP-D3(BJ)": 11.34}, {"member": "e⁻ + Sn(GeH3)Cl3 → SnCl3⁺ + GeH3 + 2 e⁻ (X = GeH3, germyl)", "ωB97M-V": 11.29, "PBE0-D3(BJ)": 11.3, "r²SCAN-D4": 11.25, "B2GP-PLYP-D3(BJ)": 11.42, "CCSD(T)": 11.35}, {"member": "e⁻ + SnFCl3 → SnCl3⁺ + F + 2 e⁻ (X = F)", "ωB97M-V": 13.27, "PBE0-D3(BJ)": 13.11, "r²SCAN-D4": 13.3, "B2GP-PLYP-D3(BJ)": 13.22, "CCSD(T)": 13.35}, {"member": "e⁻ + SnCl4 → SnCl3⁺ + Cl + 2 e⁻ (X = Cl)", "ωB97M-V": 12.23, "PBE0-D3(BJ)": 12.17, "r²SCAN-D4": 12.24, "B2GP-PLYP-D3(BJ)": 12.17, "CCSD(T)": 12.23}, {"member": "e⁻ + SnCl3Br → SnCl3⁺ + Br + 2 e⁻ (X = Br)", "ωB97M-V": 11.62, "PBE0-D3(BJ)": 11.68, "r²SCAN-D4": 11.75, "B2GP-PLYP-D3(BJ)": 11.68, "CCSD(T)": 11.7}, {"member": "e⁻ + SnCl3I → SnCl3⁺ + I + 2 e⁻ (X = I)", "ωB97M-V": 11.01, "PBE0-D3(BJ)": 11.1, "r²SCAN-D4": 11.11, "B2GP-PLYP-D3(BJ)": 11.13, "CCSD(T)": 11.08}, {"member": "e⁻ + SnCl3(NCO) → SnCl3⁺ + NCO + 2 e⁻ (X = NCO, isocyanato)", "ωB97M-V": 12.14, "PBE0-D3(BJ)": 12.1, "r²SCAN-D4": 12.07, "B2GP-PLYP-D3(BJ)": 12.27, "CCSD(T)": 12.25}, {"member": "e⁻ + SnCl3(NH2) → SnCl3⁺ + NH2 + 2 e⁻ (X = NH2, amido)", "ωB97M-V": 11.7, "PBE0-D3(BJ)": 11.58, "r²SCAN-D4": 11.55, "B2GP-PLYP-D3(BJ)": 11.66, "CCSD(T)": 11.75}, {"member": "e⁻ + SnCl3(NHMe) → SnCl3⁺ + NHMe + 2 e⁻ (X = NHMe, methylamido)", "ωB97M-V": 11.4, "PBE0-D3(BJ)": 11.27, "r²SCAN-D4": 11.22, "B2GP-PLYP-D3(BJ)": 11.42, "CCSD(T)": 11.5}, {"member": "e⁻ + SnCl3(NHtBu) → SnCl3⁺ + NHtBu + 2 e⁻ (X = NHtBu, tert-butylamido)", "ωB97M-V": 11.56, "PBE0-D3(BJ)": 11.43, "r²SCAN-D4": 11.36, "B2GP-PLYP-D3(BJ)": 11.6}, {"member": "e⁻ + SnCl3(NMe2) → SnCl3⁺ + NMe2 + 2 e⁻ (X = NMe2, dimethylamido)", "ωB97M-V": 11.15, "PBE0-D3(BJ)": 11.02, "r²SCAN-D4": 10.95, "B2GP-PLYP-D3(BJ)": 11.21, "CCSD(T)": 11.29}, {"member": "e⁻ + SnCl3(NEtMe) → SnCl3⁺ + NEtMe + 2 e⁻ (X = NEtMe, ethylmethylamido)", "ωB97M-V": 11.16, "PBE0-D3(BJ)": 11.03, "r²SCAN-D4": 10.96, "B2GP-PLYP-D3(BJ)": 11.23}, {"member": "e⁻ + SnCl3(NEt2) → SnCl3⁺ + NEt2 + 2 e⁻ (X = NEt2, diethylamido)", "ωB97M-V": 11.2, "PBE0-D3(BJ)": 11.06, "r²SCAN-D4": 10.99, "B2GP-PLYP-D3(BJ)": 11.28}, {"member": "e⁻ + SnCl3(NiPr2) → SnCl3⁺ + NiPr2 + 2 e⁻ (X = NiPr2, diisopropylamido)", "ωB97M-V": 11.22, "PBE0-D3(BJ)": 11.07, "r²SCAN-D4": 10.97, "B2GP-PLYP-D3(BJ)": 11.29}, {"member": "e⁻ + SnCl3(NC4H8) → SnCl3⁺ + NC4H8 + 2 e⁻ (X = NC4H8, pyrrolidino)", "ωB97M-V": 11.13, "PBE0-D3(BJ)": 11.0, "r²SCAN-D4": 10.92, "B2GP-PLYP-D3(BJ)": 11.23}, {"member": "e⁻ + SnCl3(NSi2H6) → SnCl3⁺ + NSi2H6 + 2 e⁻ (X = NSi2H6, disilylamido)", "ωB97M-V": 11.99, "PBE0-D3(BJ)": 11.86, "r²SCAN-D4": 11.77, "B2GP-PLYP-D3(BJ)": 12.13, "CCSD(T)": 12.15}, {"member": "e⁻ + SnCl3(OH) → SnCl3⁺ + OH + 2 e⁻ (X = OH, hydroxo)", "ωB97M-V": 12.27, "PBE0-D3(BJ)": 12.13, "r²SCAN-D4": 12.21, "B2GP-PLYP-D3(BJ)": 12.25, "CCSD(T)": 12.36}, {"member": "e⁻ + SnCl3(OMe) → SnCl3⁺ + OCH3 + 2 e⁻ (X = OMe, methoxo)", "ωB97M-V": 11.68, "PBE0-D3(BJ)": 11.52, "r²SCAN-D4": 11.56, "B2GP-PLYP-D3(BJ)": 11.75, "CCSD(T)": 11.86}, {"member": "e⁻ + SnCl3(OEt) → SnCl3⁺ + OEt + 2 e⁻ (X = OEt, ethoxo)", "note": "OEt keeps 1 imaginary mode, of up to 64i cm⁻¹, which pushing the atoms that way didn't remove.", "ωB97M-V": 11.7, "PBE0-D3(BJ)": 11.53, "r²SCAN-D4": 11.58, "B2GP-PLYP-D3(BJ)": 11.79, "CCSD(T)": 11.89}, {"member": "e⁻ + SnCl3(OiPr) → SnCl3⁺ + OiPr + 2 e⁻ (X = OiPr, isopropoxo)", "ωB97M-V": 11.82, "PBE0-D3(BJ)": 11.65, "r²SCAN-D4": 11.69, "B2GP-PLYP-D3(BJ)": 11.9}, {"member": "e⁻ + SnCl3(OtBu) → SnCl3⁺ + OtBu + 2 e⁻ (X = OtBu, tert-butoxo)", "ωB97M-V": 11.86, "PBE0-D3(BJ)": 11.69, "r²SCAN-D4": 11.72, "B2GP-PLYP-D3(BJ)": 11.95}, {"member": "e⁻ + SnCl3(OCH2CF3) → SnCl3⁺ + OCH2CF3 + 2 e⁻ (X = OCH2CF3, 2,2,2-trifluoroethoxo)", "ωB97M-V": 11.81, "PBE0-D3(BJ)": 11.62, "r²SCAN-D4": 11.68, "B2GP-PLYP-D3(BJ)": 11.87}, {"member": "e⁻ + SnCl3(OPh) → SnCl3⁺ + OPh + 2 e⁻ (X = OPh, phenoxo)", "note": "In the reference determinant of B2GP-PLYP-D3(BJ), OPh is a mixture of spins (⟨S²⟩ is 0.97, against 0.75 for a pure doublet), which makes B2GP-PLYP-D3(BJ) less sure.", "ωB97M-V": 10.99, "PBE0-D3(BJ)": 10.87, "r²SCAN-D4": 10.88, "B2GP-PLYP-D3(BJ)": 11.24}, {"member": "e⁻ + SnCl3(OSiH3) → SnCl3⁺ + SiH3O + 2 e⁻ (X = OSiH3, siloxo)", "ωB97M-V": 12.44, "PBE0-D3(BJ)": 12.29, "r²SCAN-D4": 12.32, "B2GP-PLYP-D3(BJ)": 12.55, "CCSD(T)": 12.63}, {"member": "e⁻ + SnCl3(OSiMe3) → SnCl3⁺ + OSiMe3 + 2 e⁻ (X = OSiMe3, trimethylsiloxo)", "ωB97M-V": 12.55, "PBE0-D3(BJ)": 12.39, "r²SCAN-D4": 12.4, "B2GP-PLYP-D3(BJ)": 12.67}, {"member": "e⁻ + SnCl3(SMe) → SnCl3⁺ + SMe + 2 e⁻ (X = SMe, methanethiolato)", "ωB97M-V": 11.41, "PBE0-D3(BJ)": 11.36, "r²SCAN-D4": 11.35, "B2GP-PLYP-D3(BJ)": 11.43, "CCSD(T)": 11.46}, {"member": "e⁻ + SnCl3(StBu) → SnCl3⁺ + StBu + 2 e⁻ (X = StBu, tert-butanethiolato)", "ωB97M-V": 11.53, "PBE0-D3(BJ)": 11.48, "r²SCAN-D4": 11.46, "B2GP-PLYP-D3(BJ)": 11.56}, {"member": "e⁻ + SnCl3(O2CH) → SnCl3⁺ + O2CH + 2 e⁻ (X = O2CH, formato)", "ωB97M-V": 12.33, "PBE0-D3(BJ)": 12.07, "r²SCAN-D4": 12.06, "B2GP-PLYP-D3(BJ)": 12.41, "CCSD(T)": 12.48}, {"member": "e⁻ + SnCl3(OAc) → SnCl3⁺ + OAc + 2 e⁻ (X = OAc, acetato)", "ωB97M-V": 12.35, "PBE0-D3(BJ)": 12.06, "r²SCAN-D4": 12.03, "B2GP-PLYP-D3(BJ)": 12.27}, {"member": "e⁻ + SnCl3(acac) → SnCl3⁺ + acac + 2 e⁻ (X = acac, acetylacetonato)", "ωB97M-V": 11.76, "PBE0-D3(BJ)": 11.66, "r²SCAN-D4": 11.77, "B2GP-PLYP-D3(BJ)": 11.9}, {"member": "e⁻ + SnCl3(hfac) → SnCl3⁺ + hfac + 2 e⁻ (X = hfac, hexafluoroacetylacetonato)", "ωB97M-V": 11.7, "PBE0-D3(BJ)": 11.61, "r²SCAN-D4": 11.72, "B2GP-PLYP-D3(BJ)": 11.89}, {"member": "e⁻ + SnCl3(dmae) → SnCl3⁺ + dmae + 2 e⁻ (X = dmae, 2-dimethylaminoethoxo)", "ωB97M-V": 12.4, "PBE0-D3(BJ)": 12.12, "r²SCAN-D4": 12.07, "B2GP-PLYP-D3(BJ)": 12.57}], "agreement": {"margin": 0.05, "all methods": {"on_each_member's_sign": {"agree": 43, "disagree": 0}, "on_each_pair's_order": {"agree": 764, "disagree": 35, "too_close_to_tell": 104}}, "PBE0-D3(BJ) against ωB97M-V": {"on_each_member's_sign": {"agree": 43, "disagree": 0}, "on_each_pair's_order": {"agree": 802, "disagree": 14, "too_close_to_tell": 87}, "mean_difference": -0.116, "mean_absolute_difference_as_percent_of_the_mean_size": 1.1, "mean_absolute_difference_in_changes_between_members_as_percent_of_their_mean_size": 13.5}, "r²SCAN-D4 against ωB97M-V": {"on_each_member's_sign": {"agree": 43, "disagree": 0}, "on_each_pair's_order": {"agree": 790, "disagree": 23, "too_close_to_tell": 90}, "mean_difference": -0.142, "mean_absolute_difference_as_percent_of_the_mean_size": 1.3, "mean_absolute_difference_in_changes_between_members_as_percent_of_their_mean_size": 20.8}, "B2GP-PLYP-D3(BJ) against ωB97M-V": {"on_each_member's_sign": {"agree": 43, "disagree": 0}, "on_each_pair's_order": {"agree": 821, "disagree": 2, "too_close_to_tell": 80}, "mean_difference": 0.0614, "mean_absolute_difference_as_percent_of_the_mean_size": 0.7, "mean_absolute_difference_in_changes_between_members_as_percent_of_their_mean_size": 15.4}, "CCSD(T) against ωB97M-V": {"on_each_member's_sign": {"agree": 20, "disagree": 0}, "on_each_pair's_order": {"agree": 178, "disagree": 0, "too_close_to_tell": 12}, "mean_difference": 0.093, "mean_absolute_difference_as_percent_of_the_mean_size": 0.8, "mean_absolute_difference_in_changes_between_members_as_percent_of_their_mean_size": 10.7}}}, {"quantity": "the threshold at 0 K of dissociative attachment, with the electron on what remains, in eV", "methods_and_checks": ["A threshold is the least energy that an electron has to bring for the parts at rest, with no barrier or resonance calculated, and a negative one means that the step gives out energy. Single points in PySCF, in a triple-zeta basis with diffuse functions (quadruple zeta for CCSD(T)), on ωB97X-D3(BJ) structures, with a shared spin–orbit shift and, unless the value is vertical, zero-point energy. A member may never have been made. Each ion has the lowest form that any start reached. Other isomers weren't searched for, and may lie lower. Thresholds of attachment aren't checked against measurements."], "members": [{"member": "e⁻ + SnCpCl3 → SnCl3⁻ + Cp (X = Cp)", "ωB97M-V": -1.89, "PBE0-D3(BJ)": -1.86, "r²SCAN-D4": -1.99, "B2GP-PLYP-D3(BJ)": -1.8}, {"member": "e⁻ + Sn(allyl)Cl3 → SnCl3⁻ + allyl (X = allyl, allyl)", "ωB97M-V": -1.86, "PBE0-D3(BJ)": -1.88, "r²SCAN-D4": -2.09, "B2GP-PLYP-D3(BJ)": -1.85, "CCSD(T)": -1.79}, {"member": "e⁻ + SnHCl3 → SnCl3⁻ + H (X = H)", "ωB97M-V": -1.15, "PBE0-D3(BJ)": -1.2, "r²SCAN-D4": -1.2, "B2GP-PLYP-D3(BJ)": -1.29, "CCSD(T)": -1.14}, {"member": "e⁻ + SnMeCl3 → SnCl3⁻ + CH3 (X = Me)", "ωB97M-V": -1.17, "PBE0-D3(BJ)": -1.19, "r²SCAN-D4": -1.37, "B2GP-PLYP-D3(BJ)": -1.28, "CCSD(T)": -1.17}, {"member": "e⁻ + SnEtCl3 → SnCl3⁻ + C2H5 (X = Et)", "ωB97M-V": -1.32, "PBE0-D3(BJ)": -1.34, "r²SCAN-D4": -1.52, "B2GP-PLYP-D3(BJ)": -1.37, "CCSD(T)": -1.27}, {"member": "e⁻ + Sn(nBu)Cl3 → SnCl3⁻ + nBu (X = nBu, butyl)", "ωB97M-V": -1.22, "PBE0-D3(BJ)": -1.25, "r²SCAN-D4": -1.44, "B2GP-PLYP-D3(BJ)": -1.27}, {"member": "e⁻ + Sn(CH2tBu)Cl3 → SnCl3⁻ + CH2tBu (X = CH2tBu, neopentyl)", "ωB97M-V": -1.18, "PBE0-D3(BJ)": -1.21, "r²SCAN-D4": -1.41, "B2GP-PLYP-D3(BJ)": -1.23}, {"member": "e⁻ + Sn(CH2SiMe3)Cl3 → SnCl3⁻ + CH2SiMe3 (X = CH2SiMe3, trimethylsilylmethyl)", "ωB97M-V": -1.06, "PBE0-D3(BJ)": -1.07, "r²SCAN-D4": -1.27, "B2GP-PLYP-D3(BJ)": -1.09}, {"member": "e⁻ + Sn(CH2Ph)Cl3 → SnCl3⁻ + CH2Ph (X = CH2Ph, benzyl)", "note": "In the reference determinant of B2GP-PLYP-D3(BJ), CH2Ph is a mixture of spins (⟨S²⟩ is 0.95, against 0.75 for a pure doublet), which makes B2GP-PLYP-D3(BJ) less sure.", "ωB97M-V": -1.67, "PBE0-D3(BJ)": -1.69, "r²SCAN-D4": -1.89, "B2GP-PLYP-D3(BJ)": -1.54}, {"member": "e⁻ + SnPhCl3 → SnCl3⁻ + Ph (X = Ph)", "ωB97M-V": -0.8, "PBE0-D3(BJ)": -0.84, "r²SCAN-D4": -1.03, "B2GP-PLYP-D3(BJ)": -0.76}, {"member": "e⁻ + Sn(SiMe3)Cl3 → SnCl3⁻ + SiMe3 (X = SiMe3, trimethylsilyl)", "ωB97M-V": -0.9, "PBE0-D3(BJ)": -0.94, "r²SCAN-D4": -1.08, "B2GP-PLYP-D3(BJ)": -0.94}, {"member": "e⁻ + Sn(SiCl3)Cl3 → SnCl3⁻ + SiCl3 (X = SiCl3, trichlorosilyl)", "ωB97M-V": -1.46, "PBE0-D3(BJ)": -1.47, "r²SCAN-D4": -1.63, "B2GP-PLYP-D3(BJ)": -1.47}, {"member": "e⁻ + Sn(GeH3)Cl3 → SnCl3⁻ + GeH3 (X = GeH3, germyl)", "ωB97M-V": -1.47, "PBE0-D3(BJ)": -1.38, "r²SCAN-D4": -1.5, "B2GP-PLYP-D3(BJ)": -1.39, "CCSD(T)": -1.42}, {"member": "e⁻ + SnFCl3 → SnCl3⁻ + F (X = F)", "ωB97M-V": 0.51, "PBE0-D3(BJ)": 0.43, "r²SCAN-D4": 0.55, "B2GP-PLYP-D3(BJ)": 0.41, "CCSD(T)": 0.58}, {"member": "e⁻ + SnCl4 → SnCl3⁻ + Cl (X = Cl)", "ωB97M-V": -0.53, "PBE0-D3(BJ)": -0.51, "r²SCAN-D4": -0.51, "B2GP-PLYP-D3(BJ)": -0.64, "CCSD(T)": -0.54}, {"member": "e⁻ + SnCl3Br → SnCl3⁻ + Br (X = Br)", "ωB97M-V": -1.14, "PBE0-D3(BJ)": -1.01, "r²SCAN-D4": -1.01, "B2GP-PLYP-D3(BJ)": -1.13, "CCSD(T)": -1.08}, {"member": "e⁻ + SnCl3I → SnCl3⁻ + I (X = I)", "ωB97M-V": -1.75, "PBE0-D3(BJ)": -1.58, "r²SCAN-D4": -1.64, "B2GP-PLYP-D3(BJ)": -1.68, "CCSD(T)": -1.7}, {"member": "e⁻ + SnCl3(NCO) → SnCl3⁻ + NCO (X = NCO, isocyanato)", "ωB97M-V": -0.62, "PBE0-D3(BJ)": -0.59, "r²SCAN-D4": -0.68, "B2GP-PLYP-D3(BJ)": -0.54, "CCSD(T)": -0.53}, {"member": "e⁻ + SnCl3(NH2) → SnCl3⁻ + NH2 (X = NH2, amido)", "ωB97M-V": -1.06, "PBE0-D3(BJ)": -1.11, "r²SCAN-D4": -1.21, "B2GP-PLYP-D3(BJ)": -1.15, "CCSD(T)": -1.02}, {"member": "e⁻ + SnCl3(NHMe) → SnCl3⁻ + NHMe (X = NHMe, methylamido)", "ωB97M-V": -1.36, "PBE0-D3(BJ)": -1.41, "r²SCAN-D4": -1.54, "B2GP-PLYP-D3(BJ)": -1.39, "CCSD(T)": -1.27}, {"member": "e⁻ + SnCl3(NHtBu) → SnCl3⁻ + NHtBu (X = NHtBu, tert-butylamido)", "ωB97M-V": -1.2, "PBE0-D3(BJ)": -1.26, "r²SCAN-D4": -1.39, "B2GP-PLYP-D3(BJ)": -1.21}, {"member": "e⁻ + SnCl3(NMe2) → SnCl3⁻ + NMe2 (X = NMe2, dimethylamido)", "ωB97M-V": -1.61, "PBE0-D3(BJ)": -1.66, "r²SCAN-D4": -1.8, "B2GP-PLYP-D3(BJ)": -1.59, "CCSD(T)": -1.48}, {"member": "e⁻ + SnCl3(NEtMe) → SnCl3⁻ + NEtMe (X = NEtMe, ethylmethylamido)", "ωB97M-V": -1.6, "PBE0-D3(BJ)": -1.65, "r²SCAN-D4": -1.79, "B2GP-PLYP-D3(BJ)": -1.58}, {"member": "e⁻ + SnCl3(NEt2) → SnCl3⁻ + NEt2 (X = NEt2, diethylamido)", "ωB97M-V": -1.56, "PBE0-D3(BJ)": -1.62, "r²SCAN-D4": -1.76, "B2GP-PLYP-D3(BJ)": -1.53}, {"member": "e⁻ + SnCl3(NiPr2) → SnCl3⁻ + NiPr2 (X = NiPr2, diisopropylamido)", "ωB97M-V": -1.54, "PBE0-D3(BJ)": -1.61, "r²SCAN-D4": -1.78, "B2GP-PLYP-D3(BJ)": -1.52}, {"member": "e⁻ + SnCl3(NC4H8) → SnCl3⁻ + NC4H8 (X = NC4H8, pyrrolidino)", "ωB97M-V": -1.63, "PBE0-D3(BJ)": -1.69, "r²SCAN-D4": -1.83, "B2GP-PLYP-D3(BJ)": -1.58}, {"member": "e⁻ + SnCl3(NSi2H6) → SnCl3⁻ + NSi2H6 (X = NSi2H6, disilylamido)", "ωB97M-V": -0.77, "PBE0-D3(BJ)": -0.82, "r²SCAN-D4": -0.99, "B2GP-PLYP-D3(BJ)": -0.67, "CCSD(T)": -0.63}, {"member": "e⁻ + SnCl3(OH) → SnCl3⁻ + OH (X = OH, hydroxo)", "ωB97M-V": -0.49, "PBE0-D3(BJ)": -0.55, "r²SCAN-D4": -0.54, "B2GP-PLYP-D3(BJ)": -0.56, "CCSD(T)": -0.41}, {"member": "e⁻ + SnCl3(OMe) → SnCl3⁻ + OCH3 (X = OMe, methoxo)", "ωB97M-V": -1.08, "PBE0-D3(BJ)": -1.17, "r²SCAN-D4": -1.19, "B2GP-PLYP-D3(BJ)": -1.06, "CCSD(T)": -0.91}, {"member": "e⁻ + SnCl3(OEt) → SnCl3⁻ + OEt (X = OEt, ethoxo)", "note": "OEt keeps 1 imaginary mode, of up to 64i cm⁻¹, which pushing the atoms that way didn't remove.", "ωB97M-V": -1.06, "PBE0-D3(BJ)": -1.15, "r²SCAN-D4": -1.18, "B2GP-PLYP-D3(BJ)": -1.02, "CCSD(T)": -0.88}, {"member": "e⁻ + SnCl3(OiPr) → SnCl3⁻ + OiPr (X = OiPr, isopropoxo)", "ωB97M-V": -0.94, "PBE0-D3(BJ)": -1.03, "r²SCAN-D4": -1.06, "B2GP-PLYP-D3(BJ)": -0.9}, {"member": "e⁻ + SnCl3(OtBu) → SnCl3⁻ + OtBu (X = OtBu, tert-butoxo)", "ωB97M-V": -0.9, "PBE0-D3(BJ)": -1.0, "r²SCAN-D4": -1.03, "B2GP-PLYP-D3(BJ)": -0.86}, {"member": "e⁻ + SnCl3(OCH2CF3) → SnCl3⁻ + OCH2CF3 (X = OCH2CF3, 2,2,2-trifluoroethoxo)", "ωB97M-V": -0.95, "PBE0-D3(BJ)": -1.07, "r²SCAN-D4": -1.07, "B2GP-PLYP-D3(BJ)": -0.94}, {"member": "e⁻ + SnCl3(OPh) → SnCl3⁻ + OPh (X = OPh, phenoxo)", "note": "In the reference determinant of B2GP-PLYP-D3(BJ), OPh is a mixture of spins (⟨S²⟩ is 0.97, against 0.75 for a pure doublet), which makes B2GP-PLYP-D3(BJ) less sure.", "ωB97M-V": -1.77, "PBE0-D3(BJ)": -1.82, "r²SCAN-D4": -1.88, "B2GP-PLYP-D3(BJ)": -1.57}, {"member": "e⁻ + SnCl3(OSiH3) → SnCl3⁻ + SiH3O (X = OSiH3, siloxo)", "ωB97M-V": -0.32, "PBE0-D3(BJ)": -0.4, "r²SCAN-D4": -0.44, "B2GP-PLYP-D3(BJ)": -0.25, "CCSD(T)": -0.15}, {"member": "e⁻ + SnCl3(OSiMe3) → SnCl3⁻ + OSiMe3 (X = OSiMe3, trimethylsiloxo)", "ωB97M-V": -0.21, "PBE0-D3(BJ)": -0.29, "r²SCAN-D4": -0.35, "B2GP-PLYP-D3(BJ)": -0.14}, {"member": "e⁻ + SnCl3(SMe) → SnCl3⁻ + SMe (X = SMe, methanethiolato)", "ωB97M-V": -1.35, "PBE0-D3(BJ)": -1.32, "r²SCAN-D4": -1.4, "B2GP-PLYP-D3(BJ)": -1.38, "CCSD(T)": -1.32}, {"member": "e⁻ + SnCl3(StBu) → SnCl3⁻ + StBu (X = StBu, tert-butanethiolato)", "ωB97M-V": -1.23, "PBE0-D3(BJ)": -1.2, "r²SCAN-D4": -1.29, "B2GP-PLYP-D3(BJ)": -1.25}, {"member": "e⁻ + SnCl3(O2CH) → SnCl3⁻ + O2CH (X = O2CH, formato)", "ωB97M-V": -0.43, "PBE0-D3(BJ)": -0.61, "r²SCAN-D4": -0.7, "B2GP-PLYP-D3(BJ)": -0.4, "CCSD(T)": -0.29}, {"member": "e⁻ + SnCl3(OAc) → SnCl3⁻ + OAc (X = OAc, acetato)", "ωB97M-V": -0.41, "PBE0-D3(BJ)": -0.62, "r²SCAN-D4": -0.73, "B2GP-PLYP-D3(BJ)": -0.54}, {"member": "e⁻ + SnCl3(acac) → SnCl3⁻ + acac (X = acac, acetylacetonato)", "ωB97M-V": -1.0, "PBE0-D3(BJ)": -1.03, "r²SCAN-D4": -0.98, "B2GP-PLYP-D3(BJ)": -0.91}, {"member": "e⁻ + SnCl3(hfac) → SnCl3⁻ + hfac (X = hfac, hexafluoroacetylacetonato)", "ωB97M-V": -1.06, "PBE0-D3(BJ)": -1.07, "r²SCAN-D4": -1.04, "B2GP-PLYP-D3(BJ)": -0.91}, {"member": "e⁻ + SnCl3(dmae) → SnCl3⁻ + dmae (X = dmae, 2-dimethylaminoethoxo)", "ωB97M-V": -0.36, "PBE0-D3(BJ)": -0.56, "r²SCAN-D4": -0.69, "B2GP-PLYP-D3(BJ)": -0.24}], "agreement": {"margin": 0.05, "all methods": {"on_each_member's_sign": {"agree": 43, "disagree": 0}, "on_each_pair's_order": {"agree": 764, "disagree": 33, "too_close_to_tell": 106}}, "PBE0-D3(BJ) against ωB97M-V": {"on_each_member's_sign": {"agree": 43, "disagree": 0}, "on_each_pair's_order": {"agree": 801, "disagree": 14, "too_close_to_tell": 88}, "mean_difference": -0.0402, "mean_absolute_difference_as_percent_of_the_mean_size": 5.9, "mean_absolute_difference_in_changes_between_members_as_percent_of_their_mean_size": 13.4}, "r²SCAN-D4 against ωB97M-V": {"on_each_member's_sign": {"agree": 43, "disagree": 0}, "on_each_pair's_order": {"agree": 791, "disagree": 22, "too_close_to_tell": 90}, "mean_difference": -0.135, "mean_absolute_difference_as_percent_of_the_mean_size": 13.6, "mean_absolute_difference_in_changes_between_members_as_percent_of_their_mean_size": 20.8}, "B2GP-PLYP-D3(BJ) against ωB97M-V": {"on_each_member's_sign": {"agree": 43, "disagree": 0}, "on_each_pair's_order": {"agree": 820, "disagree": 1, "too_close_to_tell": 82}, "mean_difference": 0.013, "mean_absolute_difference_as_percent_of_the_mean_size": 5.7, "mean_absolute_difference_in_changes_between_members_as_percent_of_their_mean_size": 15.5}, "CCSD(T) against ωB97M-V": {"on_each_member's_sign": {"agree": 20, "disagree": 0}, "on_each_pair's_order": {"agree": 179, "disagree": 0, "too_close_to_tell": 11}, "mean_difference": 0.0805, "mean_absolute_difference_as_percent_of_the_mean_size": 7.7, "mean_absolute_difference_in_changes_between_members_as_percent_of_their_mean_size": 10.6}}}]}